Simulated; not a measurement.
{"formula": "AgTiF6", "space_group": "C2/m", "property": "band gap and magnetic moments under pressure", "method": {"name": "r²SCAN+rVV10, from cells of slightly less and more volume with the shape and atoms relaxed, at 0 K", "program": "dft", "known_error": "In our tests of r²SCAN on nine mostly stiff crystals without moments, the gap's dE/d ln V was on average 1.0 eV from the measured one and its dE/dP 7 meV per GPa, though a soft crystal's error per GPa can be many times that, and those tests say nothing of a magnet's slopes."}, "notes": ["The remaining notes are on the crystal's structure and ground state.", "Without a U, the gap in r²SCAN+rVV10 of a compound with moments on an open d shell can be several times too narrow.", "r²SCAN+rVV10 can choose the wrong magnetic order, or give one to a crystal that really has none."], "caution": "Some of these results are doubtful; see the notes after them.", "structure": {"cell": {"a": 8.528, "b": 5.664, "c": 5.111, "beta": 117.34}, "sites": [["Ag", "2a", 0, 0, 0], ["Ti", "2d", 0, 0.5, 0.5], ["F", "4i", 0.2787, 0, 0.474], ["F", "8j", 0.0759, 0.2642, 0.795]], "relaxed_in": "r²SCAN+rVV10", "starting_structure": "a calculated one from the Alexandria database"}, "values": {"gap_slope_with_pressure_meV_per_GPa": 126, "gap_slope_with_log_volume_eV": -1.84, "least_direct_gap_slope_with_log_volume_eV": null, "log_moment_slope_with_log_volume": -0.01, "hydrostatic_bulk_modulus_GPa": 14.6}, "ground_state": {"method": "r²SCAN+rVV10", "program": "dft", "energy_above_hull_meV_per_atom": 13, "band_gap_eV": 1.21, "magnetic_order": "antiferromagnetic"}, "notes_on_the_results": {"notes": ["With 2% less and more volume (steps of 0.02 in ln V), and the shape and atoms relaxed, in the same magnetic order, the pressure changes by +0.32 and −0.26 GPa, which is a bulk modulus of 14.6 GPa. Each 1% of volume changes a by 1.51%, b by −0.05% and c by 0.15%, and the angles too.", "The r²SCAN+rVV10 gap changes by +41 meV when squeezed and by −33 meV when stretched, so dE/d ln V is −1.84 eV and dE/dP is 125.8 meV per GPa.", "The least direct gap changes by +28 meV when squeezed and by −37 meV when stretched. Those make no single slope. The squeezed side alone gives a dE/d ln V of −1.39 eV and the stretched side −1.86, and neither counts as a result.", "The integral of the spin density's size, which is 0.13 μB per atom, changes by +0.02% when squeezed and by −0.02% when stretched, so d ln m/d ln V is −0.01.", "A small strain leads to a lower energy, so the structure may be unstable, and these results are for it with its symmetry kept.", "The remaining notes are on the crystal's structure and ground state.", "Another structure of this formula, a measured one (COD 1509334) in space group P-1, lies 13 meV per atom below the crystal."]}, "run_times": {"this_property": ["r²SCAN+rVV10 relaxation in a fixed cell, 9 runs (16 atoms, 192 k-points, spin-polarised): from 20 s (3 steps) to 36 s (6 steps) on 16 vCPUs (AMD EPYC), summing to 4.1 min.", "r²SCAN+rVV10 single point with band energies, 3 runs (16 atoms, 192 k-points, spin-polarised): from 15 s (bands at 62 k-points) to 17 s (bands at 61 k-points) on 16 vCPUs (AMD EPYC), summing to 48 s.", "Together these used 79 vCPU-minutes."]}}